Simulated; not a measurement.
{"material": "rutile TiO₂ with 2 Al for Ti and 1 O vacancy in 16 formula units, in the lowest arrangement found, as a (110) film at 0% biaxial strain", "wanted": "its permittivity, soft modes and gap, as a capacitor's dielectric", "series": ["rutile TiO₂ with 2 Al for Ti and 1 O vacancy in 16 formula units, in the lowest arrangement found, as a (110) film under biaxial strain: the strain changes", "rutile TiO₂ with 2 Al for Ti and 1 O vacancy in 16 formula units, in the lowest arrangement found, as a (hkl) film at 0% biaxial strain: the film's plane changes", "rutile TiO₂ with n times 2 Al for Ti and 1 O vacancy, in the lowest arrangement found, as a (110) film at 0% biaxial strain: the share changes"], "method": "Plane-wave PAW DFT in VASP 6.6.1 (a patched build, r10), at 0 K and without spin, in a neutral periodic cell, Ti₁₄Al₂O₃₁. It has a cutoff of 600 eV, mostly the GW potentials, a correction for Pulay stress, and 8 k-points, moved a quarter of a step off Γ. The learned potential PET-MAD relaxed all 44 distinct arrangements of the added and missing atoms, and the film keeps the stress-free cell's. It then searched for distortions from 33 shaken starts, and PBEsol relaxed its lowest minimum. The arrangements had two searches, of which the second and longer favoured symmetric ones, and replaced the first only if PBEsol put it 3 meV per formula unit lower. Each functional relaxed the atoms and the lattice itself, and went on downhill wherever a vibration at Γ was unstable, alone or with a strain, whose stiffness was taken from the learned potential. So only distortions with this cell's period were tried. The film is a bulk cell with no surfaces, which can stretch and shear out of its plane. Its strain is counted from the stress-free cell's lattice in the same functional, with the shear that its dopants' order gives it, and is positive in tension. Force constants are by central differences: along all 138 directions in PBEsol, and along the soft and polar ones (14 in r²SCAN+rVV10 and 14 in the LDA) in the others, with PBEsol's between the rest. Optical permittivities and Born charges are by perturbation theory, which VASP doesn't have for meta-GGAs. So each permittivity that is labelled r²SCAN+rVV10 has that functional's structure and forces, but PBEsol's optical part and Born charges on that structure. For fields of 1 MV/cm, the atoms are relaxed at fixed strain under the field's forces on their zero-field Born charges, with the symmetry that the field leaves. Gaps are on a finer mesh through Γ. A hybrid's is for the r²SCAN+rVV10 structure, as PBEsol's gap there plus the hybrid's change from it on a coarse mesh. The dielectric-dependent hybrid is PBE0 with its share of exact exchange set to 1 over PBEsol's mean optical permittivity there.", "definitions": "Permittivities are relative and at fixed strain, for one domain with classical ions at 0 K, and have no part from moving walls, hopping defects or carriers. a, b and c are the conventional axes of the ideal rutile structure, as this cell deforms them. Where it shears them, values along a, b and c are along the three perpendicular directions that lie nearest to them. A mean is a third of the trace. A numerical range is for every force constant being 0.1 eV/Å² stiffer or softer, and a permittivity is given as over a value where a direction that carries a dipole is too flat to resolve. The permittivity between two fields is the change in electric displacement over the change in field, each applied to the relaxed cell. An axis's soft mode is the lowest transverse vibration that gives at least a tenth of the ions' permittivity along it, or else the one that gives most. Where several give about a tenth, a slight change in the forces can change which that is. Even with no strain, a film's plane can split equal vibrations, and so their share. A negative frequency is an imaginary one. A polar distortion is one that allows a polarisation which the ions on their ideal sites wouldn't, and may be only a dopant's off-centring. Shifts are from the nearest ideal sites, less the anions' mean shift. Their polarisation has no part from the electrons, and includes that of the atoms that move around a dopant or vacancy, which isn't ferroelectricity. Space groups hold within 0.012 Å, and coordinations are Hoppe's effective ones. A cell's framework is the bonds of the cations on Ti's sites, up to 1.3 times each one's mean length. The cell counts as its phase while it keeps most of the ideal framework's bonds, gains few others, and keeps roughly its shape, so it may be tilted, distorted, or rebuilt around a dopant.", "known_errors": ["Against measurements, where the first method is judged by marks that were set beforehand. In these checks alone, a cell with any polar distortion counts as having a 1/ε of 0, since none of the measured crystals is ferroelectric.", "1/ε of rutile, anatase, SnO₂ and GeO₂ at room temperature, in r²SCAN+rVV10, PBEsol and the LDA: 7 values are off by a mean 27%, 31% and 21%, or with signs −23%, −31% and −19% (mark 20%). That misses.", "1/ε of rutile, titanates and BaZrO₃ under 50 K, in r²SCAN+rVV10, PBEsol and the LDA: 6 values are off by a mean 32%, 49% and 31%, or with signs −27%, −49% and −2.7% (mark 20%). That misses.", "1/ε between undoped oxides or their axes, in r²SCAN+rVV10, PBEsol and the LDA: 20 changes are off by 23%, 24% and 26% of their mean size (mark 50%); the sign is right in 20, 20 and 20 of 20 (mark 80%). That passes. Scored again afterwards, with each polar cell's own permittivity: 20 changes are off by 24%, 26% and 26% of their mean size; the sign is right in 20, 19 and 20 of 20.", "1/ε with doping or alloying, in rutile, perovskites and MgO, where Al in rutile has only a sign, in r²SCAN+rVV10, PBEsol and the LDA: 7 changes are off by 132%, 122% and 136% of their mean size (mark 50%); the sign is right in 8, 5 and 7 of 10 (mark 80%). That misses. Scored again afterwards, with each polar cell's own permittivity: 7 changes are off by 62%, 72% and 63% of their mean size; the sign is right in 8, 6 and 7 of 10.", "Anatase's soft mode under strain, with no measurement on strained rutile, in r²SCAN+rVV10, PBEsol and the LDA: 3 changes are off by 113%, 121% and 62% of their mean size (mark 50%); the sign is right in 3, 3 and 3 of 3 (mark 100%). That misses.", "SrTiO₃'s permittivity between ±1 MV/cm at room temperature, from a fit that is probably extrapolated, and which of two directions in rutile a field lowers more, in r²SCAN+rVV10, PBEsol and the LDA: 1 value is off by 39%, 54% and 17%, or with signs 39%, 54% and 17% (mark 30%); the sign is right in 1, 1 and 1 of 1 (mark 100%). That misses.", "Undoped oxides' soft modes at room temperature, in r²SCAN+rVV10, PBEsol and the LDA: 11 values are off by a mean 17%, 27% and 15%, or with signs −14%, −27% and −9% (mark 15%). That misses.", "Lattice constants from rutile to RuO₂, IrO₂ and SnO₂, in r²SCAN+rVV10, PBEsol and the LDA: 6 changes are off by 10%, 17% and 16% of their mean size (mark 20%); the sign is right in 6, 6 and 6 of 6 (mark 100%). That passes.", "Undoped oxides' lattice constants at room temperature, in r²SCAN+rVV10, PBEsol and the LDA: 12 values are off by a mean 0.2%, 0.3% and 1.2%, or with signs −0.2%, −0.3% and −1.2% (mark 0.5%). That passes.", "Undoped oxides' optical permittivity, which for the first method is PBEsol's on its structure, in r²SCAN+rVV10, PBEsol and the LDA: 7 values are off by a mean 15%, 16% and 15%, or with signs 15%, 16% and 15% (mark 10%). That misses.", "Undoped oxides' gaps, mostly optical ones, in HSE06, the dielectric-dependent hybrid, r²SCAN+rVV10, PBEsol and the LDA: 18 values are off by a mean 8%, 6%, 29%, 42% and 40%, or with signs −2.6%, 3.0%, −29%, −42% and −40% (mark 10%); 11 changes are off by 38%, 20%, 38%, 48% and 43% of their mean size (mark 50%); the sign is right in 10, 11, 10, 9 and 10 of 11 (mark 80%). That passes.", "Undoped rutile TiO₂ is much too soft here. Its permittivity in r²SCAN+rVV10 is about 270 along a and 440 along c, against a measured 90 and 167 at room temperature, and 115 and 251 at 4 K (Samara and Peercy). So it probably turns polar too readily with strain or dopants. In PBEsol even the stress-free crystal distorts, by its vibration at (½, ½, ¼), which the real one doesn't.", "A ferroelectric cell's permittivity is that of one frozen domain. So a dopant or strain that makes it more polar can lower it here, and yet raise it at room temperature, by bringing the Curie point nearer. No such permittivity has a check against measurements.", "A finer k-mesh moved a soft mode's force constant by up to 0.1 eV/Å² in rutile, anatase and SrTiO₃, which is about 3% of a permittivity of 100, and 30% of one of 1,000. Equivalent axes can differ by as much. Four cases were repeated whole on finer meshes, which moved their gaps by under 1%.", "In the first 63 repeats in Quantum ESPRESSO, with other potentials, PBEsol's 1/ε differed by a median 3%. Soft crystals differed more: KTaO₃'s permittivity was about 330 here and 2,500 there, and BaO's 109 and 75.", "A doped cell is one arrangement, and not an average over them. So the arrangement, and the cell's shape, can decide the sign of a change, and of a trend with the share.", "The learned potential slightly favours polar forms. Of the first 135 cells that were searched again from another seed, two ended lower, by 1 and 4 meV per formula unit. "], "doubts": ["Some of these results are doubtful; see the notes after them."], "static_permittivity_normal_to_the_film": {"PBEsol": 160, "LDA": 102}, "mean_static_permittivity": {"PBEsol": 172, "LDA": 199}, "principal_static_permittivities": {"PBEsol": [71.3, 154, 292], "LDA": [60.1, 102, 434]}, "optical_permittivity_along_a_b_c": {"PBEsol": [6.16, 6.16, 7.56], "LDA": [6.27, 6.27, 7.71]}, "normal to the film": {"static_permittivity's_numerical_range": {"PBEsol": [145, 179], "LDA": [96.7, 109]}, "permittivity_between_fields_of_±1_MV_per_cm": {"PBEsol": 126, "LDA": 88.1}, "polarisation_gained_in_each_field_uC_per_cm2": {"PBEsol": [11.67, 10.41], "LDA": [8.02, 7.4]}, "energy_stored_in_each_field_J_per_cm3": {"PBEsol": [5.14, 4.34], "LDA": [3.75, 3.38]}}, "soft_mode_along_a_b_c_per_cm": {"PBEsol": [65, 65, 65], "LDA": [84, 84, 56]}, "its_share_of_the_ions'_permittivity": {"PBEsol": [0.24, 0.24, 0.43], "LDA": [0.38, 0.38, 0.71]}, "the_cell's_lowest_and_highest_optical_vibration_per_cm": {"PBEsol": [65, 883]}, "gap_eV": {"PBEsol": 2.01, "LDA": 1.93, "HSE06": 3.51, "dielectric-dependent hybrid": 3.3}, "dielectric-dependent_hybrid's_share_of_exact_exchange": 0.149, "space_group": {"r²SCAN+rVV10": "Fmm2, whose arrangement is itself polar", "PBEsol": "Cm, with a polar distortion", "LDA": "Fmm2, whose arrangement is itself polar"}, "a_b_c_A": {"PBEsol": [4.58, 4.58, 2.933], "LDA": [4.536, 4.536, 2.912]}, "angles_deg": {"PBEsol": [90.0, 90.0, 88.9], "LDA": [90.0, 90.0, 88.9]}, "volume_per_formula_unit_A3": {"PBEsol": 30.76, "LDA": 29.96}, "mean_polar_shift_of_Ti_along_a_b_c_A": {"PBEsol": [0.036, 0.036, 0.035], "LDA": [0.034, 0.034, 0.0]}, "polarisation_of_the_ions'_shifts_by_formal_charges_uC_per_cm2": {"PBEsol": 10.4, "LDA": 7.9}, "as_a_film": {"normal_along_a_b_c": [0.71, 0.71, 0.0], "mean_stress_in_the_plane_GPa": {"PBEsol": 0.0, "LDA": 0.0}, "energy_over_the_stress-free_cell_meV_per_formula_unit": {"PBEsol": 0.0, "LDA": 0.0}}, "changes": {"from": "rutile TiO₂ with 2 Al for Ti and 1 O vacancy in 16 formula units, in the lowest arrangement found, stress-free", "1000 over the mean static permittivity": {"PBEsol": 0.0, "LDA": 0.0, "methods_agree_on_the_sign": "too close to tell"}, "the gap, in eV": {"PBEsol": 0.0, "LDA": 0.0, "HSE06": 0.0, "dielectric-dependent hybrid": 0.0, "methods_agree_on_the_sign": "too close to tell"}}, "notes_on_the_results": {"doubts": ["The cell has a polar distortion in PBEsol but not in r²SCAN+rVV10 and the LDA, so their static permittivities may lie on opposite sides of a polar instability.", "The dopants have one of several orientations to the film, the same at every strain. In the stress-free cell, PBEsol's permittivity is 160 normal to this plane, and 71.0 to 160 over the planes that are equivalent without dopants or distortions.", "In r²SCAN+rVV10, PBEsol and the LDA the cell is polar, so its permittivity may be a frozen ferroelectric's, and far from that at room temperature."]}, "run_times": ["a search with the learned potential PET-MAD, 2 runs (47 atoms): 104 to 302 s each on 16 vCPUs (AMD EPYC, Intel Xeon).", "a search with the learned potential PET-MAD (47 atoms): 489 s on 32 vCPUs (AMD EPYC).", "PBEsol relaxation in VASP, 7 runs (47 atoms): 439 to 1,021 s each on 32 vCPUs (AMD EPYC, Intel Xeon).", "PBEsol forces on displaced atoms in VASP, 26 runs (47 atoms): 895 to 2,970 s each on 32 vCPUs (AMD EPYC, Intel Xeon).", "r²SCAN+rVV10 relaxation in VASP, 4 runs (47 atoms): 1,587 to 1,825 s each on 32 vCPUs (AMD EPYC, Intel Xeon).", "PBEsol permittivity and Born charges by perturbation theory in VASP, 3 runs (47 atoms): 1,567 to 4,740 s each on 32 vCPUs (AMD EPYC).", "r²SCAN+rVV10 forces on displaced atoms in VASP, 12 runs (47 atoms): 720 to 1,734 s each on 32 vCPUs (AMD EPYC, Intel Xeon).", "r²SCAN+rVV10 relaxation under constant forces in VASP, 4 runs (47 atoms): 1,277 to 2,620 s each on 32 vCPUs (AMD EPYC).", "r²SCAN+rVV10 levels on a fine mesh in VASP (47 atoms): 1,241 s on 32 vCPUs (AMD EPYC).", "PBEsol relaxation under constant forces in VASP, 3 runs (47 atoms): 459 to 1,276 s each on 32 vCPUs (AMD EPYC).", "PBEsol levels on a fine mesh in VASP, 3 runs (47 atoms): 510 to 932 s each on 32 vCPUs (AMD EPYC).", "LDA relaxation in VASP, 2 runs (47 atoms): 993 to 1,240 s each on 32 vCPUs (AMD EPYC, Intel Xeon).", "LDA forces on displaced atoms in VASP, 6 runs (47 atoms): 349 to 1,574 s each on 32 vCPUs (AMD EPYC, Intel Xeon).", "LDA permittivity and Born charges by perturbation theory in VASP (47 atoms): 1,956 s on 32 vCPUs (AMD EPYC).", "LDA relaxation under constant forces in VASP, 2 runs (47 atoms): 511 to 564 s each on 32 vCPUs (AMD EPYC).", "LDA levels on a fine mesh in VASP (47 atoms): 844 s on 32 vCPUs (AMD EPYC).", "HSE06 single point in VASP, 2 runs (47 atoms): 1,633 to 2,149 s each on 32 vCPUs (AMD EPYC).", "dielectric-dependent hybrid single point in VASP (47 atoms): 1,262 s on 32 vCPUs (Intel Xeon)."]}